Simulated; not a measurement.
{"formula": "CePd2In4", "space_group": "Pnma", "property": "orbital make-up of the electronic states", "method": {"name": "r²SCAN, with Löwdin's projections of the states", "program": "our DFT code", "known_error": "In our tests on 61 crystals, our DFT code and VASP agreed within 0.05 eV on a centre and 1 point on a share nine times in ten, but another choice of orbitals often changes a share by 10 to 60% of itself, and typically moves a centre by 0.1 eV, or by 0.3 for an early metal's d and 0.7 for a metal's p."}, "notes": ["Our DFT code projects the states on free atoms' orbitals, made orthogonal by Löwdin's method, and our own script averages over energy, so counts and shares are approximate.", "A shell's centre is the mean energy of the middle 80% of its filled states, over all its element's atoms, and its marks are the means around their 10% and 90% points. Its count includes its share of the bonds, so a formally empty shell has one too.", "Energies are from the Fermi level, and states are counted down to −12 eV, or −17 for Ce 5d, In 5s and In 5p. A shell may have gaps between its marks, so its centre is a mean and needn't be a level. Weight in a distant band can pull a mark far out, and the centre too.", "Densities of states are of both spins, and are converged to about 5%, except beside narrow peaks and in dips. Those at the Fermi level are averaged over about 0.1 eV, so beside a steep edge they take in its tail.", "The rest of the states lies in shells that aren't named, such as most elements' outer s, or in no orbital, as between the atoms. Most metals' empty p shells aren't projected on, so their neighbours' counts and shares take in part of that weight.", "The d shell of Ce is wide enough to take in part of the neighbours' states, so its weight in the filled states and at the Fermi level can be too high.", "These states are calculated without spin–orbit coupling, which would split Ce 4f and In 5p.", "The remaining notes are on the crystal's structure and ground state.", "r²SCAN leaves the 4f electron of trivalent Ce at the Fermi level, which can make an insulator a metal. A partly filled 4f shell has several states in r²SCAN, and a calculation can end in one that is up to 0.1 eV per atom above the lowest.", "r²SCAN can give a metal moments that are too large, or that the real one lacks, and can choose the wrong order."], "values": {"filled_shells": {"Ce 5d": {"electrons_per_atom": 2.3, "centre_eV": -2.32, "lower_mark_eV": -6.2, "upper_mark_eV": -0.4}, "Ce 4f": {"electrons_per_atom": 1.2, "centre_eV": -0.43, "lower_mark_eV": -1.3, "upper_mark_eV": -0.2}, "Pd 4d": {"electrons_per_atom": 9.3, "centre_eV": -3.24, "lower_mark_eV": -4.4, "upper_mark_eV": -2.1}, "In 5s": {"electrons_per_atom": 1.1, "centre_eV": -5.65, "lower_mark_eV": -8.1, "upper_mark_eV": -1.6}, "In 5p": {"electrons_per_atom": 1.9, "centre_eV": -2.9, "lower_mark_eV": -6.8, "upper_mark_eV": -0.5}}, "states_at_the_fermi_level_per_eV_per_atom": 0.38, "mean_states_per_eV_per_atom_in_ranges_from_the_fermi_level": {"−1.5 to 0 eV": 0.58, "−0.3 to 0 eV": 0.49, "0 to 0.3 eV": 0.38, "0 to 1.5 eV": 1.09}, "shares_at_the_fermi_level_percent": {"In 5p": 41, "Ce 5d": 19, "Ce 4f": 17, "Pd 4d": 11, "In 5s": 8, "the rest": 5}, "states_at_the_fermi_level_per_eV_per_atom_of_its_element": {"Ce 5d": 0.5, "Ce 4f": 0.45, "Pd 4d": 0.15, "In 5s": 0.053, "In 5p": 0.27}}, "structure": {"cell": {"a": 18.555, "b": 4.618, "c": 7.159}, "sites": [["Ce", "4c", 0.139, 0.25, 0.0212], ["Pd", "4c", 0.2168, 0.25, 0.5325], ["Pd", "4c", 0.4616, 0.25, 0.7448], ["In", "4c", 0.071, 0.25, 0.495], ["In", "4c", 0.3067, 0.25, 0.233], ["In", "4c", 0.3148, 0.25, 0.8233], ["In", "4c", 0.465, 0.25, 0.343]], "relaxed_in": "r²SCAN", "starting_structure": "a calculated one from the Materials Project"}, "ground_state": {"method": "r²SCAN", "program": "our DFT code", "energy_above_hull_meV_per_atom": 0, "magnetic_order": "antiferromagnetic"}, "notes_on_the_results": {"notes": ["Within 1.5 eV of the Fermi level the density of states, per eV and atom and averaged over about 0.1 eV, is highest (3.57) at +1.45 eV. Within 1.5 eV of the Fermi level it is lowest (0.36) at +0.10 eV."]}, "run_times": {"this_property": ["Our DFT code, r²SCAN single point with density of states, with its SCF unconverged (56 atoms, 60 k-points, 252-point k-mesh for the density of states, spin-polarised): 24 min on 16 vCPUs (AMD EPYC).", "Our DFT code, r²SCAN single point with density of states (56 atoms, 60 k-points, 252-point k-mesh for the density of states, spin-polarised): 57 min on 32 vCPUs (Intel Xeon).", "Together these used 37 vCPU-hours."]}}